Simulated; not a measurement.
{"formula": "Ag2CdSiTe2Se2", "space_group": "C2", "property": "point defect", "of": {"defect": "In on Cd's site"}, "method": {"name": "HSE06 supercell at one k-point, with the atoms held where r²SCAN+rVV10 left them after a search in PBEsol, and corrected for its size", "program": "VASP 6.6.1, with our DFT code for the band gap and the permittivities, and pydefect 0.10.1 for the correction"}, "notes": ["Charges from +1 to −1 were calculated, in a supercell of 48 atoms whose images lie 11.4 Å apart. There, at one mean-value k-point, away from Γ, VASP relaxed twelve defect structures with PBEsol, and then, with r²SCAN+rVV10, the best at each charge that the defect held. A relaxation stops, often at its first step in the second functional, once it is predicted to gain under 4 meV more in the first or 8 meV in the second, and that gain is counted. One that runs out of steps may have up to 50 meV left. The size correction (after Kumagai and Oba) uses a static permittivity of 10.2 to 11.5 by axis.", "Only the nearest neighbours are listed, so longer bonds may be left out.", "The remaining notes are on the crystal's structure and ground state.", "r²SCAN+rVV10 puts Cu's and Ag's filled d levels too high, so such a compound's gap is typically 0.6 to 1.1 eV too narrow, and can close.", "With spin–orbit coupling a gap in r²SCAN+rVV10 is usually too narrow, so it needn't be nearer the real one than the gap without."], "caution": "Some of these results are doubtful; see the notes after them.", "structure": {"cell": {"a": 13.541, "b": 6.044, "c": 6.004, "beta": 114.75}, "sites": [["Ag", "4c", 0.2487, 0, 0.2842], ["Cd", "2a", 0, 0.533, 0], ["Si", "2b", 0, 0.051, 0.5], ["Te", "4c", 0.1277, 0.8039, 0.8387], ["Se", "4c", 0.1102, 0.253, 0.3738]], "relaxed_in": "r²SCAN+rVV10", "starting_structure": "a calculated one from the Open Quantum Materials Database"}, "values": {"host_band_gap_eV": 1.33, "stable_charges": [1, -1], "further_charges_may_be_stable": true, "transition_levels": [{"charges": "+1/-1", "above_valence_band_eV": 1.24, "below_conduction_band_eV": 0.09}]}, "ground_state": {"method": "r²SCAN+rVV10", "program": "our DFT code", "energy_above_hull_meV_per_atom": 60, "magnetic_order": "none"}, "notes_on_the_results": {"notes": ["VASP then ran HSE06 on four of the defect's structures and on the perfect cell, with the atoms held. Those are the states that were stable in r²SCAN or might become so, and the hybrid hasn't tested any other charge. The valence-band top is the perfect cell's highest level, moved by r²SCAN's step from its k-point to the true top, and the gap of 1.3 eV is HSE06's by our DFT code. These values leave out spin–orbit coupling, which narrows the ground state's gap by 0.11 eV.", "As the Fermi level rises through the gap, the defect's charge goes from +1 to −1. (+1/−1) lies 1.24 eV above the valence-band top and 0.09 eV below the conduction-band bottom. It takes more than one electron at once, but there the charge 0 lies 0.07 eV higher, so near that a negative U isn't shown.", "Counting from the valence-band top, the study from r²SCAN+rVV10's energies, in the same gap, has (+1/−1) at 1.17 eV.", "At a charge of +1, it has 2 Se at 2.66 Å and 2 Te at 2.82 Å, where Cd had 2 Se at 2.71 Å and 2 Te at 2.83 Å. At a charge of −1, it has 2 Se at 2.87 to 3.13 Å, 2 Ag at 3.02 to 3.47 Å and 2 Te at 3.14 to 3.24 Å, where Cd had 2 Se at 2.71 Å and 2 Te at 2.83 Å, and lies 1.0 Å off the site, and one Te atom has moved 0.9 Å away from the defect's site.", "The level (+1/−1) lies so near the conduction-band bottom that the charge −1 may not be stable."], "on_the_method": {"known_error": "Twenty donors' levels were 0.13 eV from measured ones on average, but the eight deeper than 0.1 eV were 0.3 off and the worst 1.2."}}, "run_times": {"this_property": ["Our DFT code, r²SCAN single point, 2 runs (8 atoms): 10 s (48 k-points) and 22 s (200 k-points) on 4 vCPUs.", "Our DFT code, r²SCAN single point with band energies, 3 runs (8 atoms, 96 k-points): from 16 s (bands at 17 k-points) to 44 s (bands at 180 k-points) on 4 vCPUs, summing to 96 s.", "Our DFT code, HSE06 single point with band energies (8 atoms, 75 k-points, bands at 2 k-points): 2.4 min on 16 vCPUs (AMD EPYC).", "Our DFT code, HSE06 single point (8 atoms, 75 k-points): 1.8 min on 16 vCPUs (AMD EPYC).", "Our DFT code, r²SCAN single point with band energies (8 atoms, 100 k-points, bands at 4 k-points): 16 s on 4 vCPUs (AMD EPYC).", "Our DFT code, r²SCAN DFPT Γ-point phonons, permittivity and Born charges with their ground state (8 atoms, 96 k-points, 648-point k-mesh for the density and further k-points of its own for the field's response): 3.2 min on 16 vCPUs (AMD EPYC).", "pydefect, finite-size charge corrections, 16 runs: 2 to 4 s each on 4 vCPUs, summing to 34 s.", "Its runs, timed or not, include those on the perfect crystal, and the semilocal search for the defect's structures."]}}